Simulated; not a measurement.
{"series": "Added F atoms in amorphous In–Ga oxide (In:Ga = 1:2)", "what_changes": "the site", "about": "These values are gathered from the members' own records, and the series may have further members that aren't given here. A pair of members is compared in the methods that have both. The methods disagree on it if two put it in opposite orders, each by more than any stated margin, and it's otherwise too close to tell if one is within that margin. Signs are counted likewise. A percentage is null where the mean size is within the margin. Agreement between methods doesn't show that they're right.", "quantities": [{"quantity": "the formation energy at charge −1, in eV", "methods_and_checks": ["Plane-wave PAW DFT in our DFT code, in periodic amorphous cells of about 72 metal atoms that a learned potential quenched and r²SCAN relaxed. r²SCAN found the structures, and the hybrids are single points there. DD-PBE0 has 1/ε∞ of exact exchange, and HISS is a double range-separated hybrid. Each site is an O that was chosen at random, apart from its cell's others. \"HSE06, relaxed\" is no single point, but has each structure converged again in HSE06. At each charge DFT relaxed starting structures about the site. Where a first round of those gave a form of the wanted sort, with an even number of electrons, a learned potential proposed more. The lowest form of that sort was taken, which needn't be the lowest in the cell. Where hops were searched, it then settled, step by step, into any lower minimum that it reaches with its charge kept, either over less than 0.2 eV or, if that minimum is no hop away, by a way no higher than its lowest hop. The film wasn't annealed about it. Only the ion F⁻ was searched, between the film's atoms or in the place of an O that it pushes out. The first starts lay within about 3.5 Å of the chosen O, and were followed wherever they relaxed to. A formation energy has the Fermi level at the same method's conduction edge, counts F from ½F₂ at rest, and has Kumagai and Oba's correction for a charge's images. A site that has no such form, as one that traps nothing, has no value. At 30 sites of ten such defects in three compositions, r²SCAN's search was repeated with up to twice the starts and other random shakes. Of their 55 forms, 51 kept their energy within 0.05 eV. The other four differed by 0.3 to 0.5 eV (20 to 35% of r²SCAN's mean gap), two each way, so a search can miss a lower form. In cells four times as large, relaxed again in r²SCAN at the lower cutoff and with no new search, 55 formation energies moved by 0.13 eV, and 39 levels by 0.12 (root mean squares; both about 9% of that gap). Those of charged added O, of two holes and of two trapped electrons moved by up to 0.5. At the same structures, 16 r²SCAN levels differed in VASP by 0.04 eV, and 47 formation energies by 0.08 (root mean squares; 3 and 6% of that gap). No energy or level of this defect in an amorphous film was compared with a measurement, so those and their trends with composition are unchecked. In crystals, the enthalpies of making ZnF₂ and GaF₃ from their metals' oxides and F₂, with O₂ given off, were compared with measured ones, at 298 K and with r²SCAN's harmonic modes. HSE06's were 2.5% off (0.05 eV for each F; a root mean square), within our bar of 0.2 eV, r²SCAN's and DD-PBE0's 3%, and HISS's 6%. HSE06's gap of amorphous InGaZnO₄ is 21% under measured ones, and DD-PBE0's and HISS's are 8 to 9% over."], "members": [{"member": "cell 1, site 140", "note": "Its own metals are InGa.", "r²SCAN": -3.62, "HSE06": -3.63, "DD-PBE0": -4.12, "HISS": -4.33, "HSE06, relaxed": -3.66}, {"member": "cell 1, site 165", "note": "Its own metals are InGa.", "r²SCAN": -3.62, "HSE06": -3.63, "DD-PBE0": -4.12, "HISS": -4.33, "HSE06, relaxed": -3.66}, {"member": "cell 2, site 164", "note": "Its own metals are Ga2.", "r²SCAN": -3.27, "HSE06": -3.26, "DD-PBE0": -3.76, "HISS": -3.96, "HSE06, relaxed": -3.28}, {"member": "cell 2, site 166", "note": "Its own metals are In2.", "r²SCAN": -3.13, "HSE06": -3.21, "DD-PBE0": -3.72, "HISS": -4.0, "HSE06, relaxed": -3.22}, {"member": "cell 3, site 164", "note": "Its own metals are In2Ga.", "r²SCAN": -3.27, "HSE06": -3.2, "DD-PBE0": -3.7, "HISS": -3.88, "HSE06, relaxed": -3.23}, {"member": "cell 3, site 99", "note": "Its own metals are InGa.", "r²SCAN": -2.87, "HSE06": -2.9, "DD-PBE0": -3.42, "HISS": -3.69, "HSE06, relaxed": -2.93}, {"member": "cell 4, site 120", "note": "Its own metals are InGa.", "r²SCAN": -2.93, "HSE06": -2.88, "DD-PBE0": -3.37, "HISS": -3.53, "HSE06, relaxed": -2.91}, {"member": "cell 4, site 93", "note": "Its own metals are In2.", "r²SCAN": -3.25, "HSE06": -3.12, "DD-PBE0": -3.6, "HISS": -3.78, "HSE06, relaxed": -3.15}, {"member": "cell 5, site 73", "note": "Its own metals are InGa.", "r²SCAN": -3.45, "HSE06": -3.41, "DD-PBE0": -3.91, "HISS": -4.06, "HSE06, relaxed": -3.43}, {"member": "cell 5, site 87", "note": "Its own metals are Ga.", "r²SCAN": -3.24, "HSE06": -3.13, "DD-PBE0": -3.6, "HISS": -3.69, "HSE06, relaxed": -3.17}, {"member": "cell 6, site 160", "note": "Its own metals are Ga. A form of it settled lower while its hops were searched.", "r²SCAN": -2.86, "HSE06": -2.78, "DD-PBE0": -3.3, "HISS": -3.48, "HSE06, relaxed": -2.81}, {"member": "cell 6, site 92", "note": "Its own metals are InGa.", "r²SCAN": -3.61, "HSE06": -3.63, "DD-PBE0": -4.13, "HISS": -4.29, "HSE06, relaxed": -3.66}, {"member": "cell 7, site 105", "note": "Its own metals are In2Ga. A form of it settled lower while its hops were searched.", "r²SCAN": -3.11, "HSE06": -3.01, "DD-PBE0": -3.49, "HISS": -3.59, "HSE06, relaxed": -3.04}, {"member": "cell 7, site 131", "note": "Its own metals are In2Ga. A form of it settled lower while its hops were searched.", "r²SCAN": -3.11, "HSE06": -3.0, "DD-PBE0": -3.48, "HISS": -3.58, "HSE06, relaxed": -3.04}, {"member": "cell 8, site 115", "note": "Its own metals are In2Ga.", "r²SCAN": -3.5, "HSE06": -3.39, "DD-PBE0": -3.87, "HISS": -3.92, "HSE06, relaxed": -3.42}, {"member": "cell 8, site 95", "note": "Its own metals are Ga2.", "r²SCAN": -3.33, "HSE06": -3.25, "DD-PBE0": -3.72, "HISS": -3.78, "HSE06, relaxed": -3.27}], "agreement": {"margin": 0.05, "all methods": {"on_each_member's_sign": {"agree": 16, "disagree": 0}, "on_each_pair's_order": {"agree": 89, "disagree": 10, "too_close_to_tell": 21}}, "HSE06 against r²SCAN": {"on_each_member's_sign": {"agree": 16, "disagree": 0}, "on_each_pair's_order": {"agree": 98, "disagree": 2, "too_close_to_tell": 20}, "mean_difference": 0.0463, "mean_absolute_difference_as_percent_of_the_mean_size": 2.0, "mean_absolute_difference_in_changes_between_members_as_percent_of_their_mean_size": 24.5}, "DD-PBE0 against r²SCAN": {"on_each_member's_sign": {"agree": 16, "disagree": 0}, "on_each_pair's_order": {"agree": 98, "disagree": 2, "too_close_to_tell": 20}, "mean_difference": -0.446, "mean_absolute_difference_as_percent_of_the_mean_size": 13.7, "mean_absolute_difference_in_changes_between_members_as_percent_of_their_mean_size": 29.0}, "HISS against r²SCAN": {"on_each_member's_sign": {"agree": 16, "disagree": 0}, "on_each_pair's_order": {"agree": 89, "disagree": 10, "too_close_to_tell": 21}, "mean_difference": -0.607, "mean_absolute_difference_as_percent_of_the_mean_size": 18.6, "mean_absolute_difference_in_changes_between_members_as_percent_of_their_mean_size": 52.9}, "HSE06, relaxed against r²SCAN": {"on_each_member's_sign": {"agree": 16, "disagree": 0}, "on_each_pair's_order": {"agree": 99, "disagree": 1, "too_close_to_tell": 20}, "mean_difference": 0.0181, "mean_absolute_difference_as_percent_of_the_mean_size": 1.7, "mean_absolute_difference_in_changes_between_members_as_percent_of_their_mean_size": 23.0}}}, {"quantity": "the barrier of the lowest hop found at charge −1 (F moves to another place), in eV", "methods_and_checks": ["Plane-wave PAW DFT in our DFT code, in periodic amorphous cells of about 72 metal atoms that a learned potential quenched and r²SCAN relaxed. r²SCAN found the structures, and the hybrids are single points there. DD-PBE0 has 1/ε∞ of exact exchange, and HISS is a double range-separated hybrid. Each site is an O that was chosen at random, apart from its cell's others. \"HSE06, relaxed\" is no single point, but has each structure converged again in HSE06. At each charge DFT relaxed starting structures about the site. Where a first round of those gave a form of the wanted sort, with an even number of electrons, a learned potential proposed more. The lowest form of that sort was taken, which needn't be the lowest in the cell. Where hops were searched, it then settled, step by step, into any lower minimum that it reaches with its charge kept, either over less than 0.2 eV or, if that minimum is no hop away, by a way no higher than its lowest hop. The film wasn't annealed about it. Only the ion F⁻ was searched, between the film's atoms or in the place of an O that it pushes out. The first starts lay within about 3.5 Å of the chosen O, and were followed wherever they relaxed to. A hop moves the defect by over 1.5 Å, or changes which anions are bonded to each other. It keeps its charge all the way, and in r²SCAN has a barrier back of at least 0.15 eV. Ways on which the charge leaves for a band weren't aimed at, and don't count. A move of under 2.5 Å counts only if the ion both loses a metal and gains one. Changing places with an O was hardly searched. A hop may only cross the void that it's in, and leaving that can take several times as much, so the lowest doesn't show how mobile it is. A hop's barrier is r²SCAN's highest saddle over the start, with no zero-point energy or correction for images. Where it has several, those within 0.1 eV of that one were tested too, and some lower ones, as where its prefactor is large. Its rate adds the waiting time over any of them that lengthens the wait by a quarter or more in some method. An untested one may still be the slowest. A rate is along that one way, and counts no time in any minimum but the start. A hop's end may fall further. A single hop may be undone, so these aren't the activation energies of diffusion. A hop is a site's lowest of its sort in r²SCAN, even where the defect would sooner ionise. A site has no value where none of that sort was converged, and may have none where its search suggests a lower one, so those that have one needn't be typical. Nor has it one in a method in which the hop is shallow, with a filled level at its start or a counted saddle over the conduction edge or within 0.3 eV of it. Of a site's hops that end with the same sort of bonds among anions, only the lowest counts, and none does where a lower way was left unjoined. At 14 sites of seven such defects in two compositions, r²SCAN's search was repeated with about twice the starts and paths. Two, of F and Cl in an O's place, found lower starts and hadn't ended. Of the others' 14 lowest barriers, eight stayed within 0.05 eV, and six fell, by 3 to 23%, so a lower hop is often missed. Converged again in cells four times as large, in r²SCAN at the lower cutoff, 13 barriers moved by 0.06 eV (root mean square; 4% of their mean), and one of them by about 20%. Another, which moves 26 atoms, didn't converge there. At the same structures, 94 r²SCAN barriers, none of them O₂'s, differed in VASP by 0.05 eV (root mean square; 4% of their mean), and the oxide ion's by 9%. Against the RPA at the same structures, 131 barriers of F, Cl, N₂ and the oxide ion differed by 8% in r²SCAN, 4% in HSE06, 5% in DD-PBE0 and 14% in HISS (root mean squares, over their mean of 1.3 eV). These defects' prefactors weren't tested, and nor was the harmonic approximation. We know of no measured barrier or rate that is surely this defect's, so these values are unchecked."], "members": [{"member": "cell 1, site 140", "note": "Its own metals are InGa.", "r²SCAN": 1.3, "HSE06": 1.26, "DD-PBE0": 1.24, "HISS": 1.21, "HSE06, relaxed": 1.27}, {"member": "cell 1, site 165", "note": "Its own metals are InGa. Its defect led to a lower form of the cell.", "r²SCAN": 1.36, "HSE06": 1.35, "DD-PBE0": 1.34, "HISS": 1.35, "HSE06, relaxed": 1.36}, {"member": "cell 2, site 164", "note": "Its own metals are Ga2.", "r²SCAN": 0.99, "HSE06": 0.95, "DD-PBE0": 0.95, "HISS": 0.95, "HSE06, relaxed": 0.95}, {"member": "cell 2, site 166", "note": "Its own metals are In2.", "r²SCAN": 0.43, "HSE06": 0.56, "DD-PBE0": 0.63, "HISS": 0.85, "HSE06, relaxed": 0.55}, {"member": "cell 3, site 164", "note": "Its own metals are In2Ga.", "r²SCAN": 1.14, "HSE06": 1.27, "DD-PBE0": 1.32, "HISS": 1.51, "HSE06, relaxed": 1.27}, {"member": "cell 3, site 99", "note": "Its own metals are InGa.", "r²SCAN": 0.9, "HSE06": 1.0, "DD-PBE0": 1.03, "HISS": 1.19, "HSE06, relaxed": 0.99}, {"member": "cell 4, site 120", "note": "Its own metals are InGa.", "r²SCAN": 0.51, "HSE06": 0.46, "DD-PBE0": 0.46, "HISS": 0.47, "HSE06, relaxed": 0.46}, {"member": "cell 4, site 93", "note": "Its own metals are In2.", "r²SCAN": 1.19, "HSE06": 1.29, "DD-PBE0": 1.34, "HISS": 1.53, "HSE06, relaxed": 1.3}, {"member": "cell 5, site 73", "note": "Its own metals are InGa.", "r²SCAN": 1.27, "HSE06": 1.37, "DD-PBE0": 1.42, "HISS": 1.55, "HSE06, relaxed": 1.36}, {"member": "cell 5, site 87", "note": "Its own metals are Ga.", "r²SCAN": 1.1, "HSE06": 1.11, "DD-PBE0": 1.1, "HISS": 1.08, "HSE06, relaxed": 1.11}, {"member": "cell 6, site 160", "note": "Its own metals are Ga. It starts from a lower form than the first search's, into which it settled.", "r²SCAN": 0.82, "HSE06": 0.84, "DD-PBE0": 0.88, "HISS": 0.96, "HSE06, relaxed": 0.84}, {"member": "cell 6, site 92", "note": "Its own metals are InGa.", "r²SCAN": 1.81, "HSE06": 1.77, "DD-PBE0": 1.76, "HISS": 1.71, "HSE06, relaxed": 1.77}, {"member": "cell 8, site 115", "note": "Its own metals are In2Ga.", "r²SCAN": 1.45, "HSE06": 1.44, "DD-PBE0": 1.46, "HISS": 1.53, "HSE06, relaxed": 1.42}, {"member": "cell 8, site 95", "note": "Its own metals are Ga2.", "r²SCAN": 0.91, "HSE06": 0.95, "DD-PBE0": 0.97, "HISS": 1.03, "HSE06, relaxed": 0.95}], "agreement": {"margin": 0.05, "all methods": {"on_each_member's_sign": {"agree": 14, "disagree": 0}, "on_each_pair's_order": {"agree": 70, "disagree": 9, "too_close_to_tell": 12}}, "HSE06 against r²SCAN": {"on_each_member's_sign": {"agree": 14, "disagree": 0}, "on_each_pair's_order": {"agree": 81, "disagree": 1, "too_close_to_tell": 9}, "mean_difference": 0.0314, "mean_absolute_difference_as_percent_of_the_mean_size": 5.4, "mean_absolute_difference_in_changes_between_members_as_percent_of_their_mean_size": 18.7}, "DD-PBE0 against r²SCAN": {"on_each_member's_sign": {"agree": 14, "disagree": 0}, "on_each_pair's_order": {"agree": 78, "disagree": 5, "too_close_to_tell": 8}, "mean_difference": 0.0514, "mean_absolute_difference_as_percent_of_the_mean_size": 7.6, "mean_absolute_difference_in_changes_between_members_as_percent_of_their_mean_size": 26.1}, "HISS against r²SCAN": {"on_each_member's_sign": {"agree": 14, "disagree": 0}, "on_each_pair's_order": {"agree": 70, "disagree": 9, "too_close_to_tell": 12}, "mean_difference": 0.124, "mean_absolute_difference_as_percent_of_the_mean_size": 15.4, "mean_absolute_difference_in_changes_between_members_as_percent_of_their_mean_size": 50.9}, "HSE06, relaxed against r²SCAN": {"on_each_member's_sign": {"agree": 14, "disagree": 0}, "on_each_pair's_order": {"agree": 81, "disagree": 1, "too_close_to_tell": 9}, "mean_difference": 0.03, "mean_absolute_difference_as_percent_of_the_mean_size": 5.3, "mean_absolute_difference_in_changes_between_members_as_percent_of_their_mean_size": 18.3}}}, {"quantity": "the barrier of the lowest hop found at charge −1 (F changes places with an O), in eV", "methods_and_checks": ["Plane-wave PAW DFT in our DFT code, in periodic amorphous cells of about 72 metal atoms that a learned potential quenched and r²SCAN relaxed. r²SCAN found the structures, and the hybrids are single points there. DD-PBE0 has 1/ε∞ of exact exchange, and HISS is a double range-separated hybrid. Each site is an O that was chosen at random, apart from its cell's others. \"HSE06, relaxed\" is no single point, but has each structure converged again in HSE06. At each charge DFT relaxed starting structures about the site. Where a first round of those gave a form of the wanted sort, with an even number of electrons, a learned potential proposed more. The lowest form of that sort was taken, which needn't be the lowest in the cell. Where hops were searched, it then settled, step by step, into any lower minimum that it reaches with its charge kept, either over less than 0.2 eV or, if that minimum is no hop away, by a way no higher than its lowest hop. The film wasn't annealed about it. Only the ion F⁻ was searched, between the film's atoms or in the place of an O that it pushes out. The first starts lay within about 3.5 Å of the chosen O, and were followed wherever they relaxed to. A hop moves the defect by over 1.5 Å, or changes which anions are bonded to each other. It keeps its charge all the way, and in r²SCAN has a barrier back of at least 0.15 eV. Ways on which the charge leaves for a band weren't aimed at, and don't count. A move of under 2.5 Å counts only if the ion both loses a metal and gains one. Changing places with an O was hardly searched. A hop may only cross the void that it's in, and leaving that can take several times as much, so the lowest doesn't show how mobile it is. A hop's barrier is r²SCAN's highest saddle over the start, with no zero-point energy or correction for images. Where it has several, those within 0.1 eV of that one were tested too, and some lower ones, as where its prefactor is large. Its rate adds the waiting time over any of them that lengthens the wait by a quarter or more in some method. An untested one may still be the slowest. A rate is along that one way, and counts no time in any minimum but the start. A hop's end may fall further. A single hop may be undone, so these aren't the activation energies of diffusion. A hop is a site's lowest of its sort in r²SCAN, even where the defect would sooner ionise. A site has no value where none of that sort was converged, and may have none where its search suggests a lower one, so those that have one needn't be typical. Nor has it one in a method in which the hop is shallow, with a filled level at its start or a counted saddle over the conduction edge or within 0.3 eV of it. Of a site's hops that end with the same sort of bonds among anions, only the lowest counts, and none does where a lower way was left unjoined. At 14 sites of seven such defects in two compositions, r²SCAN's search was repeated with about twice the starts and paths. Two, of F and Cl in an O's place, found lower starts and hadn't ended. Of the others' 14 lowest barriers, eight stayed within 0.05 eV, and six fell, by 3 to 23%, so a lower hop is often missed. Converged again in cells four times as large, in r²SCAN at the lower cutoff, 13 barriers moved by 0.06 eV (root mean square; 4% of their mean), and one of them by about 20%. Another, which moves 26 atoms, didn't converge there. At the same structures, 94 r²SCAN barriers, none of them O₂'s, differed in VASP by 0.05 eV (root mean square; 4% of their mean), and the oxide ion's by 9%. Against the RPA at the same structures, 131 barriers of F, Cl, N₂ and the oxide ion differed by 8% in r²SCAN, 4% in HSE06, 5% in DD-PBE0 and 14% in HISS (root mean squares, over their mean of 1.3 eV). These defects' prefactors weren't tested, and nor was the harmonic approximation. We know of no measured barrier or rate that is surely this defect's, so these values are unchecked."], "members": [{"member": "cell 7, site 105", "note": "Its own metals are In2Ga.", "r²SCAN": 1.39, "HSE06": 1.42, "DD-PBE0": 1.44, "HISS": 1.53, "HSE06, relaxed": 1.42}, {"member": "cell 7, site 131", "note": "Its own metals are In2Ga.", "r²SCAN": 1.39, "HSE06": 1.42, "DD-PBE0": 1.44, "HISS": 1.52, "HSE06, relaxed": 1.42}], "agreement": {"margin": 0.05, "all methods": {"on_each_member's_sign": {"agree": 2, "disagree": 0}, "on_each_pair's_order": {"agree": 0, "disagree": 0, "too_close_to_tell": 1}}, "HSE06 against r²SCAN": {"on_each_member's_sign": {"agree": 2, "disagree": 0}, "on_each_pair's_order": {"agree": 0, "disagree": 0, "too_close_to_tell": 1}, "mean_difference": 0.03, "mean_absolute_difference_as_percent_of_the_mean_size": 2.2, "mean_absolute_difference_in_changes_between_members_as_percent_of_their_mean_size": null}, "DD-PBE0 against r²SCAN": {"on_each_member's_sign": {"agree": 2, "disagree": 0}, "on_each_pair's_order": {"agree": 0, "disagree": 0, "too_close_to_tell": 1}, "mean_difference": 0.05, "mean_absolute_difference_as_percent_of_the_mean_size": 3.6, "mean_absolute_difference_in_changes_between_members_as_percent_of_their_mean_size": null}, "HISS against r²SCAN": {"on_each_member's_sign": {"agree": 2, "disagree": 0}, "on_each_pair's_order": {"agree": 0, "disagree": 0, "too_close_to_tell": 1}, "mean_difference": 0.135, "mean_absolute_difference_as_percent_of_the_mean_size": 9.7, "mean_absolute_difference_in_changes_between_members_as_percent_of_their_mean_size": null}, "HSE06, relaxed against r²SCAN": {"on_each_member's_sign": {"agree": 2, "disagree": 0}, "on_each_pair's_order": {"agree": 0, "disagree": 0, "too_close_to_tell": 1}, "mean_difference": 0.03, "mean_absolute_difference_as_percent_of_the_mean_size": 2.2, "mean_absolute_difference_in_changes_between_members_as_percent_of_their_mean_size": null}}}]}